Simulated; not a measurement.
{"formula": "SrCuSn", "space_group": "P-6m2", "property": "optical response and colour of a metal", "method": {"name": "r²SCAN", "program": "dft", "known_error": "In our tests on 21 metals, its reflectance near 633 nm missed the measured one by 4 percentage points in the median, but by 19 to 28 in copper, TiN and AuAl₂, and in an earlier test by 38 in VN."}, "notes": ["The spectrum is that of independent particles, without local fields or spin–orbit coupling. The free electrons' damping isn't calculated, but taken as 0.1 eV. The transitions between bands are smeared by 0.1 eV, and their lifetimes, which would smooth peaks and dips, are left out.", "A reflectance is a flat surface's at normal incidence, and the colour is that of its mirror reflection in daylight. They and ε are means over polarisations. The film is free-standing and has that mean ε, and the sunlight is AM1.5G. The sphere is far smaller than the wavelength, and a value for a range is a mean over photon energy. The dip is the lowest clear local minimum from 390 to 750 nm, and its place is only rough.", "r²SCAN puts the filled d bands of Cu too high, so any transitions from them begin too low, in a true metal by some tenths of an eV.", "The lowest plasmon is taken as the first energy at which ε₁ rises through zero with an ε₂ under 2, or under 5 if that zero is sharp. The strongest peak of energy loss can lie far higher."], "values": {"unscreened_plasma_energy_of_free_electrons_eV": 4.65, "least_unscreened_plasma_energy_over_polarisations_eV": 4.2, "polarisation_of_plasmon_and_onset": "along c", "lowest_plasmon_eV": 2.03, "interband_onset_eV": null, "width_of_clear_window_above_plasmon_eV": 0.0, "reflectance_percent": {"450 nm": 34, "550 nm": 49, "633 nm": 54, "650 nm": 56}, "permittivity_at_633_nm": {"ε1": -6.2, "ε2": 18}, "dip_in_reflectance": {"wavelength_nm": 420, "reflectance_percent": 25}, "interband_ε2": {"0.5 eV": 9.0, "0.75 eV": 18, "1 eV": 16, "1.25 eV": 5.3, "1.5 eV": 6.1, "2 eV": 16, "3 eV": 6.4, "5 eV": 4.9}, "plasmonic_quality_−ε1/ε2_at_633_nm": 0.35, "colour_CIELAB": {"L*": 76, "a*": -4, "b*": 16, "C*": 16}, "sunlight_absorbed_by_an_opaque_piece_percent": 43, "daylight_through_a_10_nm_film_percent": 45, "width_of_hyperbolic_range_eV": 0.37, "absorption_of_a_small_sphere_in_water_um2_per_um3": {"400 to 700 nm": 28, "700 to 1350 nm": 12}, "mean_interband_ε2_from_800_to_2500_nm": 11}, "structure": {"cell": {"a": 4.581, "c": 4.344}, "sites": [["Sr", "1a", 0, 0, 0], ["Cu", "1d", "1/3", "2/3", 0.5], ["Sn", "1f", "2/3", "1/3", 0.5]], "relaxed_in": "r²SCAN", "starting_structure": "a guess, made by putting other elements into a known structure and scaling its cell"}, "ground_state": {"method": "r²SCAN", "program": "dft", "energy_above_hull_meV_per_atom": 83, "magnetic_order": "none"}, "notes_on_the_results": {"notes": ["The free electrons' plasma energy is 4.65 eV (4.2 across c and 5.4 along c). The plasmon is given for light polarised along c, where the crystal conducts best. With the transitions between bands, the lowest plasmon lies at 2.03 eV, where that polarisation's ε₁ rises through zero and ε₂, with the free electrons' part, is 1.7. By axis, the lowest plasmons are: 1.33 eV across c and 2.03 eV along c.", "Up to 8 eV, the mean ε₂ of the transitions between bands has local peaks of 18 at 0.8 eV, 21 at 1.8 eV and 9.8 at 3.7 eV. For light polarised along c, the ε₂ of the transitions between bands is already over 1 at 0.3 eV, the lowest energy that is looked at, so no onset is given. But it falls under 1 higher up. Counting only energies below 5 eV, it stays there longest from 1.16 eV, and that stretch ends at 1.52 eV. It is over 1 at the plasmon, so no clear window, in which it would stay under 1, opens there.", "At 633 nm, by axis, ε is −8.8 + 26i across c and −0.83 + 1.7i along c. Depending on the polarisation, it reflects 65% across c and 33% along c, a contrast of 32 points.", "Between 0.5 and 5 eV, a small sphere of it in water absorbs with its most prominent peak at 2.66 eV, where its cross-section for each volume is 53 μm² per μm³ and ε is −2.8 + 3.7i for the polarisation that absorbs most. By 5 eV that cross-section has risen further, to 90. The sphere's plasmon needs ε₁ near −3.5 and a small ε₂.", "From 2.19 eV to 2.56 eV the crystal is hyperbolic: ε₁ is negative for one polarisation and positive for another, and in both larger in size than ε₂. The loss matters least at 2.40 eV, where ε is −7.3 + 6.4i across c and 4.4 + 2.7i along c. Its lower end is set by the positive ε₁, and just beyond it ε is 1.5 + 1.6i along c. Its upper end is set by the negative ε₁, and just beyond it ε is −4.3 + 4.3i across c."]}, "run_times": {"this_property": ["r²SCAN single point with independent-particle optics (3 atoms, 10×10×10 k-mesh, 50 bands, k·p interpolation between the k-points): 23 s on 4 vCPUs (AMD EPYC)."]}}